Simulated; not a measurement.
{"formula": "ZnTiO3", "space_group": "R-3", "property": "relaxed structure and formation energy", "method": {"name": "r²SCAN", "program": "dft", "known_error": "On oxides and halides in our tests, it missed measured formation enthalpies by 0.07 eV per atom and volumes by 1% on average. Its competing phases and elements may have used one too. Put on one zero, their energies agreed within 0.13 meV per atom in nine of ten, but about one magnetic run in fifty ended in another state."}, "notes": ["A learned potential took the relaxation's first steps, and DFT finished it. No distortion of lower symmetry was looked for, except any that an order of spins or orbitals brings, so the crystal may be unstable against one.", "The hull is built from a list of measured and predicted phases of these elements, in the same method. Most of those were relaxed by a learned potential and then loosely by DFT, which in a few left the potential's cell as it was.", "In our tests the cohesive energies of 22 transition metals missed by 0.4 eV per atom on average, and a compound carries its elements' errors in proportion.", "The formation energy is relative to hcp Zn, ω-Ti (lower in r²SCAN than its usual form) and O₂ molecules.", "In a wide-gap oxide of Ti, V, Nb, Ta, Mo or W, the gap in r²SCAN is typically 0 to 15% below the measured edge of absorption, by our tests."], "structure": {"cell": {"a": 5.071, "c": 13.874}, "sites": [["Zn", "6c", 0, 0, 0.1395], ["Ti", "6c", 0, 0, 0.3542], ["O", "18f", 0.0163, 0.3702, 0.9209]], "relaxed_in": "r²SCAN", "before_relaxation": {"source": "a calculated one from the Materials Project", "space_group": "R-3", "cell": {"a": 5.129, "c": 14.084}, "sites": [["Zn", "6c", 0, 0, 0.1393], ["Ti", "6c", 0, 0, 0.3544], ["O", "18f", 0.0155, 0.3707, 0.9212]]}}, "values": {"formation_energy_eV_per_atom": -2.655, "energy_above_hull_meV_per_atom": 9, "cohesive_energy_eV_per_atom": 5.59, "band_gap_eV": 3.48, "gap_is_direct": false, "least_direct_gap_eV": 3.51, "density_g_per_cm3": 5.2, "volume_Å3_per_atom": 10.3, "magnetic_order": "none", "dimensions_of_bonding": 3, "is_polar": false, "nearest_neighbours_Å": {"Ti–O": 1.87, "Zn–O": 2.02}, "neighbours": {"Zn": "6 O (3 at 2.02 and 3 at 2.23 Å) [ZnO₆ octahedron, uneven bonds, angles 75 to 104°]", "Ti": "6 O (3 at 1.87 and 3 at 2.09 Å) [TiO₆ octahedron, uneven bonds, angles 81 to 103°]", "O": "2 Ti at 1.87 and 2.09 Å and 2 Zn at 2.02 and 2.23 Å"}, "shortest_distances_of_other_pairs_Å": {"Zn–Ti": 2.98, "Ti–Ti": 2.98, "Zn–Zn": 3.02}, "lowest_mixture_of_other_formulas": [{"formula": "Zn2Ti3O8", "space_group": "P4_332", "share_of_atoms": 0.867, "formation_energy_eV_per_atom": -2.822, "structure_is_from": "the Materials Project"}, {"formula": "ZnO", "space_group": "P6_3mc", "share_of_atoms": 0.133, "formation_energy_eV_per_atom": -1.636, "structure_is_from": "the Materials Project"}], "energy_above_that_mixture_meV_per_atom": 9}, "measured": ["Measured: band gap 3.1 eV.", "Measured: band gap 3.06 eV.", "Measured: density 5.12 g/cm³ (298 K).", "Measured: formation enthalpy -309.1 kcal/mol (298 K)."], "notes_on_the_results": {"notes": ["Through its 6 O, Zn shares a face with 1 Ti, edges with 3 Zn, and corners with 9 Ti. Through its 6 O, Ti shares a face with 1 Zn, edges with 3 Ti, and corners with 9 Zn.", "Only estimates put some other structures of this formula higher, so one may still be lower. They rest partly on a stored DFT result in the DFT code's r²SCAN, and partly on structures that a learned potential relaxed, and DFT didn't. The nearest are in space groups R3c, Pnma and P-1, and are estimated to lie about 25, 70 and 130 meV per atom higher.", "The relaxed crystal is itself among the listed phases, one from the Materials Project, and the Materials Project or the COD lists a sample in its space group.", "No moments survive from a start with parallel spins.", "The band gap is indirect, from a point near k = (0.52, −0.42, 0.21) to a point near k = (0.09, 0.39, 0.33). At their nearest, the two edges' k-points lie 0.25 Å⁻¹ apart. The least direct gap lies at a point near k = (0.47, −0.41, 0.25). Here k is in the reciprocal axes of the conventional cell."]}, "run_times": {"relaxation_and_ground_state": ["r²SCAN single point, 2 runs (10 atoms): 6 s (432 k-points) and 9 s (98 k-points, spin-polarised) on 4 vCPUs (Intel Xeon).", "r²SCAN relaxation (10 atoms, 98 k-points, 5 steps): 7 s on 4 vCPUs (Intel Xeon 6975P-C).", "r²SCAN single point with band energies, 3 runs (10 atoms, 98 k-points): from 5 s (bands at 30 k-points) to 11 s (bands at 31 k-points) on 4 vCPUs (Intel Xeon), summing to 23 s.", "Together these used 3.0 vCPU-minutes."]}}